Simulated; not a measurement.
{"formula": "Sm3Ru2Ge4", "space_group": "C2/m", "property": "electron–phonon coupling and superconductivity", "method": {"name": "Harmonic phonons and their coupling to the electrons by linear response in r²SCAN, without spin–orbit coupling, and then the isotropic Eliashberg equations, with an assumed μ* of 0.13, the conventional value (arXiv:cond-mat/9604124), which we take at the phonons' root mean square energy", "program": "our DFT code", "known_error": "In our tests on 39 superconductors it gave 0.3 to 5.5 times the measured transition temperature, and typically 1.3 times, on 20 its λ was typically 1.5 times the value inferred from experiment, and a few metals that hardly superconduct, or don't, got transitions of up to 12 K, but no crystal in those tests has 4f moments."}, "notes": ["The mesh of phonons stands for a supercell 11 Å wide. The electrons' smearing of 0.4 eV, with which the phonons were calculated, can hide a weak charge-density wave. For the sums over the Fermi surface, the phonons and their coupling were interpolated onto a much denser mesh.", "The 4f moments of Sm, which would break the pairs and could remove any transition, are left out.", "Our own script gets the gap at 0 K, which is Δ and not 2Δ, from the isotropic transition by Mitrović's fit, the coherence length from that gap, and the penetration depth from λ and the plasma energy, as means over directions for a crystal without defects.", "The remaining notes are on the crystal's structure and ground state.", "Sm is calculated as trivalent, with its 4f electrons held in the core, so their moment and levels are left out. Its PAW file is pslibrary's, regenerated with an added f projector that was set by agreement with VASP."], "caution": "Some of these results are doubtful; see the notes after them.", "structure": {"cell": {"a": 10.961, "b": 4.334, "c": 8.266, "beta": 109.23}, "sites": [["Sm", "2a", 0, 0, 0], ["Sm", "4i", 0.38, 0, 0.3033], ["Ru", "4i", 0.3144, 0, 0.6389], ["Ge", "4i", 0.1003, 0, 0.4028], ["Ge", "4i", 0.2876, 0, 0.9195]], "relaxed_in": "r²SCAN", "starting_structure": "a calculated one from the Materials Project"}, "values": {"electron_phonon_coupling_lambda": 0.42, "lambda_by_the_element_that_moves": {"Sm": 0.18, "Ru": 0.08, "Ge": 0.16}, "three_lowest_branches_share_of_lambda_percent": 19, "most_strongly_coupled_share_of_the_zone_that_gives_half_of_lambda_percent": 46, "superconducting_temperature_without_4f_moments_K": 0.36, "superconducting_temperature_at_other_mu_star_without_4f_moments_K": {"0.10": 0.79, "0.16": 0.14}, "superconducting_temperature_anisotropic_without_4f_moments_K": 0.4, "superconducting_temperature_by_mcmillans_formula_without_4f_moments_K": 0.42, "superconducting_temperature_by_allen_and_dynes_formula_without_4f_moments_K": 0.42, "superconducting_gap_without_4f_moments_meV": 0.056, "london_penetration_depth_without_4f_moments_nm": 85, "coherence_length_without_4f_moments_nm": 1000, "sommerfeld_coefficient_with_phonon_enhancement_mJ_per_K2_per_mol_of_formula_units": 12, "states_of_both_spins_at_fermi_level_per_eV_per_atom": 0.41, "plasma_energy_eV": 2.8, "root_mean_square_fermi_speed_1e6_m_per_s": 0.38, "coupling_weighted_logarithmic_mean_phonon_energy_meV": 13, "coupling_weighted_root_mean_square_phonon_energy_meV": 16, "lambda_times_mean_square_phonon_energy_meV2": 110, "phonon_energy_below_which_half_of_lambda_lies_meV": 13, "highest_phonon_energy_meV": 34}, "ground_state": {"method": "r²SCAN", "program": "our DFT code", "energy_above_hull_meV_per_atom": 19, "magnetic_order_without_4f_moments": "none"}, "notes_on_the_results": {"notes": ["The anisotropic transition temperature is from equations that let the gap vary over the Fermi surface, and follow the density of states away from the Fermi level. At a quarter of that temperature, the middle 90% of the states at the Fermi level have gaps of 0.047 to 0.078 meV, a spread of 54% of their mean. With a transition under 1 K, that spread is unsure, and isn't among the values.", "With an eighth of the points on the mesh for the Fermi surface, λ comes out within 1%, and the transition within 0.1 K. The full mesh's density of states is within 3% of the converged one. The phonons' own mesh wasn't refined. The phonons were calculated directly at none of the wavevectors that would double the primitive cell, so an instability there could be missed."]}, "run_times": {"this_property": ["Our DFT code, r²SCAN single point (9 atoms, 60 k-points): 8 s on 4 vCPUs (Intel Xeon).", "Our DFT code, r²SCAN single point (9 atoms, 480 k-points): 16 s on 16 vCPUs (Intel Xeon).", "Our DFT code, r²SCAN relaxation (9 atoms, 240 k-points, 2 steps): 17 s on 16 vCPUs (Intel Xeon).", "Our DFT code, r²SCAN DFPT electron–phonon coupling with its ground state, Boltzmann resistivity and Eliashberg equations (9 atoms, 243 k-points, 9-point q-mesh, 4,608-point fine k- and q-mesh): 71 min on 60 vCPUs (Intel Xeon).", "Together these used 71 vCPU-hours."]}}